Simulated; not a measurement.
{"formula": "Sr2CaAl2Sb4", "space_group": "C2/m", "property": "Mössbauer parameters", "of": {"nucleus": "121Sb"}, "method": {"name": "r²SCAN+rVV10", "program": "dft", "known_error": "In our tests its isomer shifts missed 16 measured ones by 0.5 mm/s on average, and its quadrupole couplings missed 83 measured ones of various elements, three of them Sb's, by 10% in the median."}, "notes": ["The parameters are for atoms at rest. Velocities are for the γ ray of 37.13 keV. The coupling is eQVzz, for the ground level's tabulated quadrupole moment Q of −543 mb (Stone, IAEA, INDC(NDS)-0833, 2021). A site's number counts its element's sites in the structure's order.", "The isomer shift is against InSb, from the density at the nucleus by a straight line that is fitted to the measured shifts of 16 sites. In our tests that line put InSb itself at +0.47 mm/s, and not at zero. How well it ranks similar crystals hasn't been tested.", "Spin–orbit coupling is left out, which can move the gradients at and beside Sb. In our tests it moved some heavy elements' by next to nothing, and Bi's in Bi₂Se₃ by over half."], "caution": "The crystal's structure or ground state is in some doubt; see the notes after the results.", "structure": {"cell": {"a": 16.458, "b": 4.36, "c": 8.012, "beta": 109.15}, "sites": [["Sr", "4i", 0.1232, 0, 0.5466], ["Ca", "2a", 0, 0, 0], ["Al", "4i", 0.3296, 0, 0.017], ["Sb", "4i", 0.2128, 0, 0.2039], ["Sb", "4i", 0.4792, 0, 0.266]], "relaxed_in": "r²SCAN+rVV10", "starting_structure": "a calculated one from the Alexandria database"}, "values": {"sites": {"Sb1": {"isomer_shift_mm_per_s": 0.85, "quadrupole_coupling_mm_per_s": 4.48, "Vzz_1e21_V_per_m2": -10.2, "asymmetry": 0.5, "Vzz_axis": "at 69° to its shortest bond (to Al)"}, "Sb2": {"isomer_shift_mm_per_s": 0.82, "quadrupole_coupling_mm_per_s": -9.56, "Vzz_1e21_V_per_m2": 21.8, "asymmetry": 0.15, "Vzz_axis": "towards a neighbouring Al"}}, "mean_isomer_shift_mm_per_s": 0.84}, "ground_state": {"method": "r²SCAN+rVV10", "program": "dft", "energy_above_hull_meV_per_atom": 36, "magnetic_order": "none"}, "notes_on_the_results": {"notes": ["By Löwdin's projections, Sb1's valence shell holds 1.49 s and 3.81 p electrons, of which the p orbital along the axis of Vzz holds 1.35 electrons, and the two across it 1.23 each on average; Sb2's valence shell holds 1.49 s and 3.94 p electrons, of which the p orbital along the axis of Vzz holds 1.13 electrons, and the two across it 1.40 each on average. These counts move charge from anions to cations, so they compare only between sites with like neighbours, and to about 0.03 electron. In our tests such counts followed large changes of a gradient, but not always those of about 10%. In a few test crystals an s electron was worth about −19 mm/s of shift, and a p electron +1.", "The remaining notes are on the crystal's structure and ground state.", "The ground state's bands, in r²SCAN+rVV10, touch or overlap only slightly, and that functional can close a real gap."]}, "run_times": {"this_property": ["r²SCAN+rVV10 single point with electric field gradients, 2 runs (9 atoms): 22 s (768 k-points) and 30 s (1,470 k-points) on 16 vCPUs (AMD EPYC).", "r²SCAN+rVV10 single point (9 atoms, 384 k-points): 18 s on 16 vCPUs (AMD EPYC).", "Together these used 19 vCPU-minutes."]}}